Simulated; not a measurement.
{"formula": "LiGaO2", "space_group": "Pna2_1", "property": "the elastic constants, and the bulk, shear and Young's moduli", "method": {"name": "small strains, starting from the crystal as relaxed in r²SCAN", "program": "VASP 6.6.1", "run_in": "r²SCAN", "as_run": ["VASP strained the relaxed crystal, in r²SCAN."], "in_general": "The cell is strained slightly along each independent direction, its atoms are relaxed, and the elastic constants are read from the stresses, in the ground state's own method and magnetic order. The moduli are Hill's means for a dense polycrystal at 0 K. They say how a perfect crystal gives at first, and nothing of when it yields or breaks. Our DFT code, VASP or ABINIT gives the forces and stresses, and our own scripts fit the constants to them. Outside our DFT code they also relax the atoms, and they correct VASP's stress for its cutoff."}, "notes": ["VASP strained the relaxed crystal, in r²SCAN."], "values": {"bulk_modulus_in_GPa": 98, "shear_modulus_in_GPa": 50, "Young's_modulus_in_GPa": 129}, "structure": {"cell": {"a": 5.405, "b": 6.357, "c": 5.014}, "sites": [["Li", "4a", 0.0819, 0.1244, 0], ["Ga", "4a", 0.0826, 0.6262, -0.0043], ["O", "4a", 0.0704, 0.6135, 0.6254], ["O", "4a", 0.0912, 0.1371, 0.6055]], "relaxed_in": "r²SCAN", "starting_structure": "a measured one from the Crystallography Open Database"}, "notes_on_the_results": {"notes": ["Elastic constants in GPa (atoms relaxed under strains of about 1%, x along a and y in the plane of a and b): C₁₁ = 184, C₁₂ = 78.1, C₁₃ = 57.5, C₂₂ = 152, C₂₃ = 58.6, C₃₃ = 165, C₄₄ = 52.5, C₅₅ = 45.1, C₆₆ = 53.1.", "A polycrystal, by Hill's mean: bulk modulus 98.4 GPa, shear modulus 50.2 GPa, Young's modulus 129 GPa, Poisson's ratio 0.28."]}, "run_times": {"this_calculation": ["The learned potential PET-OMat, finite-difference Hessian to precondition DFT's relaxation, 7 runs (16 atoms): 10 to 12 s each on 4 vCPUs (AMD EPYC), summing to 77 s.", "VASP, r²SCAN relaxation in a fixed cell for the elastic constants, 7 runs (16 atoms, 120 k-points): from 3.4 min (2 steps) to 11 min (4 steps) on 16 vCPUs, summing to 54 min.", "Together these used 14 vCPU-hours."]}}